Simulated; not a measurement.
{"formula": "MnSnCl4", "space_group": "Pmn2_1", "property": "refractive index and optical absorption", "method": {"name": "r²SCAN+U+rVV10 by independent particles, moved to HSE06's gap, without excitons, local fields, phonons or spin–orbit coupling", "program": "dft", "known_error": "We have no test on magnets, and in our tests on 54 other crystals with direct gaps over 1.2 eV, it missed the refractive index measured below the gap by 3% on average."}, "notes": ["In a magnet one shift for all transitions is crude, and those within an ion's own shell, which colour many such crystals, are missing. Local fields would lower the index and the absorption most for light polarised perpendicular to its layers. In our tests on four layered semiconductors, that index less the one within the layers was 0.2 to 0.6 too high, so a large birefringence may be half the real one, and a small one many times too small or of the wrong sign.", "Spin–orbit coupling, which is left out, narrows the band gap by an estimated 0.06 eV, and may move the onsets by as much.", "The onsets share the error of HSE06's gap. We have no test on such salts of divalent manganese, and in our tests on ten ionic halides without moments, to which it gave 4 to 6 eV, HSE06 was 1.1 to 2.6 eV narrower than the measured band gap.", "The remaining notes are on the crystal's structure and ground state.", "In our tests on five chlorides and bromides, the gap in r²SCAN with a U was up to 1.5 eV too narrow.", "r²SCAN+U+rVV10 can choose the wrong magnetic order, or give one to a crystal that really has none."], "caution": "The crystal's structure or ground state is in some doubt; see the notes after the results.", "structure": {"cell": {"a": 8.739, "b": 7.239, "c": 4.976}, "sites": [["Mn", "2a", 0, 0.0685, 0], ["Sn", "2a", 0, 0.4854, 0.3723], ["Cl", "2a", 0, 0.0684, 0.5059], ["Cl", "2a", 0, 0.7374, -0.0065], ["Cl", "4b", 0.1943, 0.3158, 0.0275]], "relaxed_in": "r²SCAN+U+rVV10 (U = 1.7 eV on Mn)", "starting_structure": "a calculated one from the Alexandria database"}, "values": {"refractive_index_at_long_wavelengths": 1.99, "electronic_permittivity": 3.96, "refractive_index_at_589_nm": 2.06, "refractive_index_at_589_nm_by_polarisation": {"along a": 2.02, "along b": 2.09, "along c": 2.06}, "birefringence_at_long_wavelengths": 0.075, "birefringence_at_589_nm": 0.078, "abbe_number": 21, "onset_of_direct_absorption_at_1_per_μm_eV": 4.51, "onset_above_band_gap_eV": 0.36, "onset_of_direct_absorption_at_10_per_μm_eV": 4.67, "direct_absorption_at_589_nm_per_μm": 0, "efficiency_of_an_ideal_solar_cell_0.5_μm_thick_by_direct_absorption_percent": 0.0}, "ground_state": {"method": "r²SCAN+U+rVV10", "program": "dft", "energy_above_hull_meV_per_atom": 78, "magnetic_order": "antiferromagnetic"}, "notes_on_the_results": {"notes": ["Every transition is moved up by 0.59 eV, which makes the least direct gap 4.26 eV, as in HSE06. The band gap in HSE06 is 4.14 eV, and without phonons nothing is absorbed between the two.", "The transition across r²SCAN+U+rVV10's least direct gap is weak: its Kane energy 2|p|²/m is 0.04 eV, as a mean over polarisations (0.00 along a, 0.10 along b and 0.01 along c). The first transition at that point whose mean Kane energy is 1 eV or more lies 0.30 eV higher.", "Some polarisation reaches 1 per μm at 4.48 eV, and at 4.57 eV all of them do, a spread of 0.09 eV. By axis, it is first reached at 4.54 eV along a, 4.48 eV along b and 4.57 eV along c.", "Up to 11 eV, the mean ε₂, smoothed by 0.1 eV, has a peak of 6.6 at 6.1 eV.", "The remaining notes are on the crystal's structure and ground state.", "The crystal's relaxation moved far from the starting structure."]}, "run_times": {"this_property": ["HSE06 single point with band energies (24 atoms, 3×3×3 k-mesh, bands at 8 k-points, spin-polarised): 54 s on 32 vCPUs (Intel Xeon).", "r²SCAN+U+rVV10 single point with independent-particle optics (24 atoms, 72 k-points, 36-point k-mesh for the optics, 247 bands, k·p interpolation between the k-points, spin-polarised): 2.0 min on 16 vCPUs (AMD EPYC).", "r²SCAN+U+rVV10 single point with independent-particle optics (24 atoms, 72 k-points, 1 k-point for the optics, 76 empty bands, spin-polarised): 48 s on 16 vCPUs (AMD EPYC).", "Together these used 74 vCPU-minutes."]}}